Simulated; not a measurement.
{"formula": "InAsS3", "space_group": "Pnma", "property": "point defect", "of": {"defect": "S on As's site"}, "method": {"name": "r²SCAN+rVV10 supercell at one k-point, searched from several starting structures in PBEsol, corrected for its size, and set against HSE06's band edges", "program": "VASP 6.6.1, with our DFT code for the band edges and the permittivity, and pydefect 0.10.1 for the correction"}, "notes": ["Charges from +1 to −1 were calculated, in a supercell of 60 atoms whose images lie 9.5 Å apart. There, at one mean-value k-point, away from Γ, VASP relaxed eleven defect structures with PBEsol, and then, with r²SCAN+rVV10, the best at each charge that the defect held. A relaxation stops, often at its first step in the second functional, once it is predicted to gain under 4 meV more in the first or 8 meV in the second, and that gain is counted. One that runs out of steps may have up to 50 meV left. The size correction (after Kumagai and Oba) uses a static permittivity of 12 to 30 by axis.", "The remaining notes are on the crystal's structure and ground state.", "The gap in r²SCAN+rVV10 is typically 20 to 30% too narrow, by our tests."], "caution": "Some of these results are doubtful; see the notes after them.", "structure": {"cell": {"a": 9.501, "b": 3.68, "c": 13.216}, "sites": [["In", "4c", 0.1467, 0.25, 0.0414], ["As", "4c", 0.0479, 0.25, 0.634], ["S", "4c", 0.0011, 0.25, 0.8794], ["S", "4c", 0.1583, 0.25, 0.4807], ["S", "4c", 0.3162, 0.25, 0.2001]], "relaxed_in": "r²SCAN+rVV10", "starting_structure": "a guess, made by putting other elements into another crystal's structure, and relaxing or resizing it with learned potentials"}, "values": {"host_band_gap_eV": 1.66, "stable_charges": [1, 0, -1], "transition_levels": [{"charges": "+1/0", "above_valence_band_eV": 0.71, "below_conduction_band_eV": 0.95}, {"charges": "0/-1", "above_valence_band_eV": 0.81, "below_conduction_band_eV": 0.85}], "formation_energy_with_fermi_level_at_valence_band_top_eV": {"+1": 0.2, "0": 0.92, "-1": 1.73}, "formation_energy_with_fermi_level_in_mid_gap_eV": 0.9, "growth_for_these_energies": {"favours_the_defect": "most", "chemical_potentials_from_elements_at_0_K_eV": {"S": 0.0, "As": -0.43}, "in_equilibrium_with": ["the phases into which the crystal would decompose, in its place", "elemental S", "solid As₂S₃ from the Materials Project"]}, "opposite_growth": {"chemical_potentials_from_elements_at_0_K_eV": {"S": -0.21, "As": -0.12}, "in_equilibrium_with": ["the phases into which the crystal would decompose, in its place", "solid As₂S₃ from the Materials Project", "solid As₄S₄ from the Materials Project"], "adds_to_formation_energy_eV": 0.52}, "unpaired_electrons": {"+1": 0, "0": 1, "-1": 0}, "capture_of_a_carrier": {"charge_before": 0, "captures": "electron", "zero_phonon_line_eV": 0.85, "relaxation_energy_eV": 0.34, "mean_phonon_energy_meV": 27, "huang_rhys_factor": 12.8, "classical_barrier_to_nonradiative_capture_eV": 0.19, "emission_peak_if_radiative_eV": 0.51, "emission_width_at_300_K_eV": 0.33}}, "ground_state": {"method": "r²SCAN+rVV10", "program": "our DFT code", "energy_above_hull_meV_per_atom": 43, "magnetic_order": "none"}, "notes_on_the_results": {"notes": ["Aligned by the mean electrostatic potential, HSE06's valence-band top lies 0.32 eV below r²SCAN+rVV10's, and its conduction-band bottom 0.24 eV above r²SCAN+rVV10's, whose gap is 1.10 eV with the supercell's settings. Unless it is said below, a deep level stays put while those edges move, so its depth changes by that edge's shift.", "At a charge of +1, it has 3 S at 2.05 to 2.13 Å, where As had 3 S at 2.28 to 2.41 Å. At a charge of 0, with one unpaired electron and 56% of the atoms' spin on two S, it has 2 S at 2.04 Å, where As had 3 S at 2.28 to 2.41 Å (of which 1 S is now 2.95 Å away), and lies 0.4 Å off the site. At a charge of −1, it has 2 S at 2.04 to 2.09 Å, where As had 3 S at 2.28 to 2.41 Å (of which 1 S is now 3.02 Å away), and lies 0.7 Å off the site.", "These energies put the crystal 43 meV per atom above its competing phases of other formulas, so it is taken as level with them, which narrows the chemical potentials' range or fixes them.", "At a charge of 0 the defect can capture an electron from the conduction-band bottom, which frees 0.85 eV. The atoms then move, by 5.4 amu^½ Å in mass-weighted distance, and give 0.34 eV to phonons, so the emission peaks at 0.51 eV. Of that relaxation, 0.11 eV is the correction for the cell's size, mostly for the ions' polarisation beyond it. The motion and its forces are only those within the cell. By the forces that set off that motion, the phonons' mean energy is 27 meV, and so the Huang–Rhys factor is 13. That makes the band 0.22 eV wide at half its height in the cold, and 0.33 eV at 300 K. The two states' parabolas cross 0.19 eV up, which is the classical barrier to capture without light. Any error in HSE06's gap passes into these energies. Stiff modes rule the phonons' mean energy, so the Huang–Rhys factor is a lower bound. In our tests in GaN, this method's emission peaks were 0.15 to 0.9 eV too low.", "The charge 0 is stable by only 0.05 eV, which is within this method's error, so it may not be stable at all. Only the nearest neighbours are listed, so longer bonds may be left out.", "The remaining notes are on the crystal's structure and ground state.", "An estimate puts this formula's other structure higher. It rests on a stored DFT result in our DFT code's r²SCAN, shifted by a fit to the scale of our DFT code's r²SCAN+rVV10. Only the shift depends on a structure that a learned potential relaxed."], "on_the_method": {"known_error": "This sort of defect wasn't checked systematically, but donors' levels deeper than 0.1 eV were 0.4 eV from measured ones on average, and anion vacancies' 0.6 eV; formation energies were 0.5 eV off for Schottky and Frenkel pairs, nearly all in halides, and a like calculation of neutral oxygen vacancies was 0.8 eV off."}}, "run_times": {"this_property": ["Our DFT code, r²SCAN single point, 2 runs (20 atoms): 17 s (20 k-points) and 25 s (84 k-points) on 4 vCPUs (AMD EPYC).", "Our DFT code, r²SCAN single point with band energies (20 atoms, 20 k-points, bands at 68 k-points): 10 s on 16 vCPUs (AMD EPYC).", "Our DFT code, r²SCAN single point with band energies, 3 runs (20 atoms, 20 k-points): from 14 s (bands at 7 k-points) to 28 s (bands at 18 k-points) on 4 vCPUs (AMD EPYC), summing to 58 s.", "Our DFT code, HSE06 single point with band energies (20 atoms, 32 k-points, bands at 3 k-points): 3.2 min on 32 vCPUs (Intel Xeon).", "Our DFT code, r²SCAN single point with band energies (20 atoms, 48 k-points, bands at 4 k-points): 23 s on 4 vCPUs (Intel Xeon).", "Our DFT code, r²SCAN DFPT Γ-point phonons, permittivity and Born charges with their ground state (20 atoms, 60 k-points, further k-points of its own for the field's response): 4.6 min on 16 vCPUs (Intel Xeon).", "pydefect, finite-size charge corrections, 15 runs: 2 to 5 s each on 4 vCPUs, summing to 41 s.", "Its runs, timed or not, include those on the perfect crystal, and any on an element, but not those behind its hull of competing phases."]}}